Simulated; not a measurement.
{"formula": "Lu2Mo3O12", "space_group": "C2/c", "property": "lattice thermal conductivity", "of": {"temperature_K": 300}, "method": {"name": "the phonons' Boltzmann equation with three-phonon, four-phonon and isotope scattering, and wave-like tunnelling between branches, on forces from r²SCAN", "program": "The DFT code, phono3py 4.13 and FourPhonon 1.3, with our own scripts for the force constants", "known_error": "In our test of r²SCAN near 300 K on 44 crystals that are bonded in three dimensions, it lay typically 13% above single crystals' measured values and 50% above polycrystals', and one in ten was off by a factor of 2."}, "notes": ["The crystal is taken as perfectly ordered, and any mixing of its elements on one kind of site, as in a solid solution, would usually lower the conductivity, and greatly if their masses differ widely.", "The conductivity is a mean over directions, for the perfect lattice as it is at 0 K, whether or not that survives to this temperature.", "The force constants were fitted to the forces in 70 randomly displaced supercells, with Born charges found by perturbation theory with r²SCAN.", "The strongest bonds set the cubic forces' share, which says little of a loosely held atom.", "The carriers' medians are weighted by the heat that each mode carries, and that of the free path needn't be the product of the other two. These medians follow whichever modes still carry the heat, so more scattering can raise them.", "Branches are counted from the lowest at each wavevector.", "The phonons' mesh has 90 wavevectors, and a listed mode's share of the heat is that of all its equivalent wavevectors together. The modes nearest Γ also stand for the longer waves that the mesh misses, so their shares, and those of the lowest frequencies, depend on the mesh.", "Tunnelling between branches is in the conductivity, and is left out of the shares of the heat and of the medians.", "An element's sites are numbered in the order in which the structure lists them.", "Wavevectors q are in the reciprocal axes of the conventional cell.", "The remaining notes are on the crystal's structure and ground state.", "In a wide-gap oxide of Ti, V, Nb, Ta, Mo or W, the gap in r²SCAN is typically 0 to 15% below the measured edge of absorption, by our tests."], "structure": {"cell": {"a": 7.421, "b": 11.173, "c": 11.193, "beta": 109.12}, "sites": [["Lu", "8f", 0.1669, 0.123, 0.0902], ["Mo", "4e", 0, 0.8716, 0.25], ["Mo", "8f", 0.1492, 0.388, 0.5594], ["O", "8f", 0.0569, 0.4613, 0.9159], ["O", "8f", 0.0515, 0.2809, 0.4439], ["O", "8f", 0.1299, 0.207, 0.8934], ["O", "8f", 0.133, 0.0463, 0.457], ["O", "8f", 0.1729, 0.0381, 0.7205], ["O", "8f", 0.2348, 0.313, 0.7067]], "relaxed_in": "r²SCAN", "starting_structure": "a guess, made by putting other elements into another crystal's structure, and relaxing or resizing it with learned potentials"}, "values": {"conductivity_W_per_m_K": 1.5, "conductivity_by_axis_W_per_m_K": {"a": 1.4, "b": 1.7, "c": 1.3}, "isotopically_pure_conductivity_W_per_m_K": 1.5, "conductivity_in_100_nm_grains_W_per_m_K": 1.3, "conductivity_by_axis_within_one_100_nm_grain_W_per_m_K": {"a": 1.3, "b": 1.5, "c": 1.2}, "frequency_below_which_heat_is_carried_in_100_nm_grains_cm-1": {"50%": 57, "90%": 330}, "percent_of_heat_by_the_lowest_three_branches_in_100_nm_grains": 53, "lattice_thermal_diffusivity_mm2_per_s": 0.63, "isochoric_heat_capacity_MJ_per_m3_K": 2.38, "heat_carriers": {"median_free_path_nm": 8.4, "median_speed_km_per_s": 2.1, "median_lifetime_ps": 3.4, "percent_of_heat_capacity_that_carries_half_the_heat": 0.94}, "frequency_below_which_heat_is_carried_cm-1": {"50%": 50, "90%": 293}, "percent_of_heat_by_frequency_cm-1": {"0 to 50": 49, "50 to 100": 26, "100 to 150": 7, "150 to 200": 2, "200 to 250": 3, "250 to 300": 2, "300 to 350": 2, "350 to 400": 1, "400 to 450": 1, "450 to 500": 1, "over 500": 5}, "percent_of_heat_by_branch": {"1": 14, "2": 31, "3": 14, "4": 4, "5": 7, "6": 1, "7 to 102": 28}, "modes_that_carry_the_most_heat": [{"branch": 2, "at": "q = (0, 0, 1/3)", "equivalent_wavevectors": 2, "frequency_cm-1": 26, "speed_km_per_s": 2.4, "lifetime_ps": 28, "percent_of_heat": 6.8}, {"branch": 3, "at": "q = (0, 1/3, 0)", "equivalent_wavevectors": 2, "frequency_cm-1": 44, "speed_km_per_s": 3.9, "lifetime_ps": 8.2, "percent_of_heat": 4.9}, {"branch": 2, "at": "q = (0, 1/3, 0)", "equivalent_wavevectors": 2, "frequency_cm-1": 26, "speed_km_per_s": 2.6, "lifetime_ps": 19, "percent_of_heat": 4.9}, {"branch": 2, "at": "q = (1/5, 1/3, −1/3)", "equivalent_wavevectors": 4, "frequency_cm-1": 42, "speed_km_per_s": 2.6, "lifetime_ps": 8.2, "percent_of_heat": 3.7}, {"branch": 2, "at": "q = (0, 1/3, 1/3)", "equivalent_wavevectors": 4, "frequency_cm-1": 38, "speed_km_per_s": 2.5, "lifetime_ps": 7.9, "percent_of_heat": 3.3}, {"branch": 2, "at": "q = (1/5, 0, 0)", "equivalent_wavevectors": 2, "frequency_cm-1": 24, "speed_km_per_s": 2.4, "lifetime_ps": 15, "percent_of_heat": 3.1}, {"branch": 2, "at": "q = (1/5, 1/3, 0)", "equivalent_wavevectors": 4, "frequency_cm-1": 38, "speed_km_per_s": 2.5, "lifetime_ps": 6.1, "percent_of_heat": 2.5}, {"branch": 1, "at": "q = (0, 1/3, 1/3)", "equivalent_wavevectors": 4, "frequency_cm-1": 32, "speed_km_per_s": 2.1, "lifetime_ps": 8.4, "percent_of_heat": 2.5}], "heat_capacity_weighted_anharmonic_linewidth_percent_of_frequency": 3.7, "cubic_forces_at_classical_thermal_displacements_percent_of_harmonic": 14, "four_phonon_percent_of_heat_carrying_phonons_scattering": 12, "tunnelling_percent_of_conductivity": 33}, "ground_state": {"method": "r²SCAN", "program": "dft", "energy_above_hull_meV_per_atom": 8, "magnetic_order": "none"}, "notes_on_the_results": {"notes": ["The conductivity would be 14% higher without four-phonon scattering, and unchanged in the relaxation-time approximation.", "Our own correction for the longest sound waves, which phono3py's mesh samples poorly, gives 13% of the conductivity.", "The grains' walls are taken to scatter every phonon. The conductivity in grains includes 0.49 W/(m K) of tunnelling, which was calculated again with the walls' scattering added to the modes' widths. The values by axis within one grain include tunnelling.", "Tunnelling isn't calculated again for the mean values without four-phonon scattering and with one isotope of each element, but is held at 0.49 W/(m K).", "By the fitted force constants, the lowest optical mode at Γ is 52 cm⁻¹, moving the atoms mostly along a, with 49% of its kinetic energy on Lu, 31% on Mo (27% on Mo2) and 20% on O; and the lowest mode of the waves that double the cell, at q = (0, 0, 1/2), is 35 cm⁻¹, with 39% of its kinetic energy on Mo (24% on Mo2 and 14% on Mo1), 38% on Lu and 23% on O. Under 40 cm⁻¹ the fit can be off by tens of cm⁻¹, and can hide a weak instability. A mode can be low because its atoms are heavy, so these shares needn't show which atom is held most loosely.", "A separate calculation of its harmonic spectrum, by frozen waves, found no imaginary mode at its own wavevectors.", "The remaining notes are on the crystal's structure and ground state.", "The crystal lies 8 meV per atom above another structure of this formula, one from the Materials Project in space group Pbcn."]}, "run_times": {"this_property": ["Drawing of randomly displaced supercells: 4 s on 4 vCPUs (Intel Xeon).", "r²SCAN single point, 74 runs: from 8 s (102 atoms, 2 k-points) to 85 s (170 atoms, 6 k-points) on 16 vCPUs, summing to 31 min.", "r²SCAN DFPT permittivity and Born charges with their ground state (34 atoms, 24 k-points, further k-points of its own for the field's response): 22 s on 16 vCPUs (AMD EPYC).", "phono3py and FourPhonon, phonon Boltzmann transport with three-phonon scattering and randomly sampled four-phonon processes, after a fit of force constants to given forces (34 atoms, 90 three-phonon q-points): 11 min on 16 vCPUs (Intel Xeon).", "Together these used 11 vCPU-hours."]}}